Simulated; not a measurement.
{"formula": "SrPdGeSi2", "space_group": "I4mm", "property": "plasma frequency and Fermi velocity", "method": {"name": "r²SCAN", "program": "The DFT code and BoltzTraP2 26.3.1", "known_error": "In our tests on 28 metals, its plasma frequencies missed the measured ones by 13% in the median and were mostly too high, most of all in the magnets Fe and FeSn, at 1.7 and 2.6 times the measured."}, "notes": ["BoltzTraP2 interpolated the bands from 1224 irreducible k-points. The sums over the Fermi surface are at 300 K, without spin–orbit coupling. The plasma frequency is Drude's, unscreened. All electrons are taken to have one mean free path λ, which isn't calculated. Correlations that make electrons heavier are left out."], "values": {"plasma_frequency_eV": 5.03, "rms_fermi_velocity_1e5_m_per_s": 7.8, "resistivity_times_mean_free_path_1e-16_ohm_m2": 16.2, "lowest_plasma_frequency_eV": 3.8, "highest_plasma_frequency_eV": 5.55, "resistivity_times_mean_free_path_along_best_axis_1e-16_ohm_m2": 14.0, "resistivity_times_mean_free_path_along_worst_axis_1e-16_ohm_m2": 23.7}, "structure": {"cell": {"a": 4.348, "c": 10.223}, "sites": [["Sr", "2a", 0, 0, 0], ["Pd", "2a", 0, 0, 0.3506], ["Ge", "2a", 0, 0, 0.6025], ["Si", "4b", 0, 0.5, 0.2453]], "relaxed_in": "r²SCAN", "starting_structure": "a calculated one from the Open Quantum Materials Database"}, "ground_state": {"method": "r²SCAN", "program": "dft", "energy_above_hull_meV_per_atom": 27, "magnetic_order": "none"}, "notes_on_the_results": {"notes": ["The plasma frequency is 5.55 eV in the ab plane and 3.80 along c, with a root mean square of 5.03. On their own k-mesh, these sums have 0.31 states per eV and atom at the Fermi level.", "The resistivity times λ is 14.0 × 10⁻¹⁶ Ω m² in the ab plane and 23.7 along c, with a harmonic mean of 16.2."]}, "run_times": {"this_property": ["r²SCAN single point with band energies, 5 runs (5 atoms, 512 k-points): from 12 s (bands at 89 k-points) to 28 s (bands at 320 k-points) on 4 vCPUs (AMD EPYC), summing to 1.8 min.", "r²SCAN single point with band energies, 2 runs (5 atoms, 512 k-points): 8 s (bands at 525 k-points) and 15 s (bands at 1,224 k-points) on 16 vCPUs (AMD EPYC).", "BoltzTraP2, band interpolation and Boltzmann transport, 4 runs (5 atoms, 3 bands): from 8 s (525 irreducible k-points) to 14 s (1,224 irreducible k-points) on 4 vCPUs (AMD EPYC), summing to 40 s.", "Together these used 16 vCPU-minutes."]}}